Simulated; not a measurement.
{"formula": "In2Ga4O9", "space_group": "P-3c1", "property": "Bader charges", "method": {"name": "r²SCAN, with Bader's analysis of the density", "program": "our DFT code", "known_error": "In our tests on over 100 crystals, our DFT code's and VASP's mean charges of an element differed by 0.01 e in the median, and by about 0.3 e at most, in perchlorates, where our DFT code's match a calculation with all the electrons."}, "notes": ["A Bader charge is not an oxidation state: in a salt it's usually smaller, and in an alloy it also counts how the atoms share the space.", "Our own script averages the atoms' charges, and gives any maximum of the density on a bond between two like atoms of a non-metal or metalloid to those atoms.", "The remaining notes are on the crystal's structure and ground state.", "The gap in r²SCAN is typically 20 to 30% too narrow, by our tests."], "structure": {"cell": {"a": 5.158, "c": 13.838}, "sites": [["In", "4c", 0, 0, 0.1397], ["Ga", "4d", "1/3", "2/3", 0.019], ["Ga", "4d", "1/3", "2/3", 0.3108], ["O", "6f", 0.6785, 0, 0.25], ["O", "12g", 0.0295, 0.3876, 0.419]], "relaxed_in": "r²SCAN", "starting_structure": "a calculated one from the Alexandria database"}, "values": {"mean_charges_e": {"In": 1.96, "Ga": 1.99, "O": -1.32}, "mean_basin_volumes_Å3": {"In": 11.4, "Ga": 7.3, "O": 11.9}}, "ground_state": {"method": "r²SCAN", "program": "our DFT code", "energy_above_hull_meV_per_atom": 51, "magnetic_order": "none"}, "run_times": {"this_property": ["Our DFT code, r²SCAN single point with Bader charges (30 atoms, 144 k-points): 17 s on 16 vCPUs (AMD EPYC)."]}}